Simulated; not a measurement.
{"step": "OSiO* → SiO* + O*", "face": "CoSi₂(111)", "about": "Part of a survey of atoms and small clusters of C, B, Si and P, some with N or O, which a precursor or co-reactant might leave in the thermal atomic layer deposition of CoSi2 on itself. The slab was cut from the crystal at rev-vdW-DF2's lattice (a = 5.349 Å), and is 10.7 Å thick, with its lowest 50% of atoms held and Si outermost. In rev-vdW-DF2 it had the lowest surface energy of 18 endings of 9 low-index faces that aren't polar, each in its smallest cell, at chemical potentials midway between those of the film's equilibria with its two neighbouring solids. In rev-vdW-DF2's tests of this slab with Cl, CO and an adatom, a finer k-mesh than the energies' moved an energy of adsorption by up to 0.02 eV (1.6%), a wider cell (where the site was the same) by 0.01 eV (1.2%), and more held layers by 0.09 eV (7.5%), where the percentages are of those energies' mean size.", "method": "Plane-wave PAW DFT in our DFT code. rev-vdW-DF2 made the structures and vibrations, from starts that learned potentials proposed, and r²SCAN+rVV10, optB88-vdW and RPBE are single points on those structures. optB88-vdW is close kin to rev-vdW-DF2, so their agreement shows little, and RPBE has no dispersion, so it binds large fragments too weakly. A star marks what is adsorbed. Each fragment is alone in its cell on a clean face, where a film that grows is crowded and rough. Energies are electronic, with no zero-point energy unless they say so. The slab is Co36Si72, with its lowest 54 atoms held, in a cell of 1.12 nm² by 27.5 Å, with a dipole correction. Its k-mesh is 2×2 shifted for structures and 3×3 shifted for energies, which are extrapolated from a Gaussian smearing of 0.2 eV. Each energy had a search for lower electronic states. rev-vdW-DF2's also tested for a magnet, and the other methods have spin only where it found one. Wavenumbers are with the slab held still, so by the reduced mass the stretch of a bond to one of its atoms is too low, by up to about half where that atom is much the lighter. Reactants and products are each at their lowest found, and apart, from runs that aren't among those timed here. Atoms count as bonded within 1.22 times the sum of their covalent radii plus 0.1 Å, and hollows of different stacking aren't told apart.", "search": "The learned potential PET-MAD began 18 scans and 40 guesses with the bonds half made, and refined the lowest, which it also tried at 24 other places. Another learned potential climbed from 32 copies of the lowest tops. DFT tried 3 of the lowest paths, and a lower one may exist. Moves between sites and conformers are taken to be faster than the step. One calculator jumped between all these structures, which is the likely cause of any warning on its trajectory's energy.", "known_errors": ["Against 15 barriers of small molecules on Ru, Rh, Ir and NiAl, derived from measurements (three are those of functionals that match molecular beams, one of them RPBE), the mean absolute error was 0.41 eV (46% of the mean size) in rev-vdW-DF2, 0.50 (55%) in r²SCAN+rVV10, 0.35 (39%) in optB88-vdW and 0.16 (18%) in RPBE. On average rev-vdW-DF2 put the 7 from the gas 0.56 eV (77%) too low, the 5 splittings on the surface 0.29 eV (31%) too low and the 3 recombinations 0.28 eV (22%) too high. In rev-vdW-DF2, 29 differences between them of over 0.2 eV (0.87 on average) were 58% off, and 86% had the right sign. So rev-vdW-DF2 missed our pass mark (0.2 eV and 25%, with differences under 50% off and 85% right in sign). RPBE met it. Trends between faces are barely tested. No measured case had a halogen, a precursor or a large ligand, or was on Mo or a silicide.", "No measured case had B, Si, P, a bare cluster or a C–C scission, and the error in an energy of formation grows with each atom.", "A random 162 steps were searched again on PET-MAD alone, about three times as hard and from another seed. In rev-vdW-DF2 its top was over 0.1 eV lower (about 14% of a typical barrier) in 24, and that much higher in 11. Only 10 of the lower ones were converged saddles that lead to the products, and those were at most 0.5 eV lower.", "As a test of the program alone, VASP made r²SCAN+rVV10 single points on the same structures for 1099 steps of smaller fragments without spin. Its barriers differed from our DFT code's by a mean 0.004 eV (0.6% of their mean size), and by at most 0.03."], "outcome": "The top is a saddle that was converged on DFT's forces, with a negative curvature along its mode. DFT relaxations from its two sides gave the structures before and after it. Those could stop at 0.05 eV/Å, so either may be a shelf and no true minimum.", "top_above_the_reactants_eV": {"rev-vdW-DF2": 1.37, "r²SCAN+rVV10": 1.57, "optB88-vdW": 1.35, "RPBE": 1.41, "range": "0.22 eV, 15% of their mean size (0.22 eV without RPBE)"}, "reaction_energy_eV": {"rev-vdW-DF2": 1.18, "r²SCAN+rVV10": 1.35, "optB88-vdW": 1.16, "RPBE": 1.19, "range": "0.19 eV, 16% of their mean size (0.19 eV without RPBE)", "signs": "agree"}, "rates": {"about": "By transition-state theory, at kT/h over the highest in free energy of the top and the two sides, with no tunnelling, diffusion or count of equivalent paths. Where two fragments meet, a constant is per site, and is to be multiplied by both coverages. The adsorbate's atoms vibrate harmonically on a rigid slab, with imaginary modes and those under 50 cm⁻¹ raised to that, which understates the entropy of what is loosely bound.", "°C": [200, 300, 400], "forward": {"rev-vdW-DF2_zero_point_change_to_the_top_eV": -0.05, "rev-vdW-DF2_prefactor_over_the_top_at_300_°C_per_s": "1.8e+13", "log10_rate_constant_per_s": {"rev-vdW-DF2": [-0.8, 1.7, 3.5], "r²SCAN+rVV10": [-3.0, -0.1, 1.9], "optB88-vdW": [-0.7, 1.8, 3.6], "RPBE": [-1.3, 1.3, 3.1], "range": [2.3, 1.9, 1.7], "range_without_RPBE": [2.3, 1.9, 1.7]}}, "backward": {"rev-vdW-DF2_zero_point_change_to_the_top_eV": -0.02, "rev-vdW-DF2_prefactor_over_the_top_at_300_°C_per_s": "7.0e+12", "log10_rate_constant_per_s": {"rev-vdW-DF2": [11.0, 11.4, 11.6], "r²SCAN+rVV10": [10.7, 11.1, 11.4], "optB88-vdW": [11.0, 11.3, 11.6], "RPBE": [10.6, 11.1, 11.3], "range": [0.4, 0.3, 0.3], "range_without_RPBE": [0.3, 0.3, 0.2]}}}, "in_rev-vdW-DF2": {"apart": {"OSiO*": "O to 1 Si (×2); Si to 1 Co and 3 Si", "O*": "O to 1 Co and 1 Si", "SiO*": "O to 1 Si; Si to 1 Co and 3 Si"}, "along_the_path": {"before": {"eV_against_the_top_on_the_structures_mesh": -1.37, "parting_O1–Si2_Å": 1.66, "bonded": "O to 1 Si (×2); Si to 1 Co and 3 Si"}, "top": {"eV_against_the_top_on_the_structures_mesh": 0.0, "parting_O1–Si2_Å": 2.62, "bonded": "O to 1 Co and 1 Si; Si to 1 Co and 2 Si; O to 1 Si"}, "after": {"eV_against_the_top_on_the_structures_mesh": -0.08, "parting_O1–Si2_Å": 3.23, "bonded": "O to 1 Co and 1 Si; Si to 1 Co and 3 Si; O to 1 Si"}}, "at_the_top": {"bonds_to_the_slab_Å": {"O1–Si(s)": [1.63], "O1–Co(s)": [2.05], "Si2–Co(s)": [2.41], "Si2–Si(s)": [2.67, 2.69], "O3–Si(s)": [1.7]}, "own_bonds_Å": {"Si2–O3": 1.68}, "bader_charge_e": -1.81, "bader_charges_e": {"O1": -1.34, "Si2": 1.12, "O3": -1.6}, "work_function_eV": {"clean": 5.15, "with_it": 5.39}, "d_band_centre_of_the_bonded_atoms_when_clean_eV": -1.26, "largest_move_of_a_slab_atom_Å": 0.17, "wavenumbers_cm-1": "79i 155 158 184 221 252 563 709 719", "structure_Å": "O1 0.00 0.00 1.18; Si2 -0.74 -2.45 1.72; O3 0.66 -3.38 1.70; Co(s) 0.96 0.67 -0.51; Si(s) -1.08 -0.39 0.03; Co(s) -1.03 -2.55 -0.67; Si(s) 0.94 -3.70 0.06"}}, "run_times": ["a search for a fragment's poses with the learned potential PET-MAD (111 atoms): 544 s on 16 vCPUs (AMD EPYC).", "a search for a step's saddles with the learned potential PET-MAD (111 atoms): 1,832 s on 16 vCPUs (Intel Xeon).", "rev-vdW-DF2 search for a saddle and its ends in our DFT code, with the learned potential PET-MAD choosing the steps (111 atoms): 2,710 s on 16 vCPUs (Intel Xeon).", "rev-vdW-DF2 relaxation of a slab in our DFT code (108 atoms): 32 s on 16 vCPUs (AMD EPYC).", "rev-vdW-DF2 single point on a slab in our DFT code, with a search for lower electronic states, 3 runs (108 to 111 atoms): 19 to 301 s each on 16 vCPUs (AMD EPYC).", "r²SCAN+rVV10 single point on a slab in our DFT code, with a search for lower electronic states, 2 runs (108 to 111 atoms): 115 to 482 s each on 16 vCPUs (AMD EPYC, Intel Xeon).", "optB88-vdW single point on a slab in our DFT code, with a search for lower electronic states, 2 runs (108 to 111 atoms): 45 to 59 s each on 16 vCPUs (AMD EPYC).", "RPBE single point on a slab in our DFT code, with a search for lower electronic states, 2 runs (108 to 111 atoms): 34 to 85 s each on 16 vCPUs (AMD EPYC, Intel Xeon).", "searches for saddles and their ends with a learned potential, and not DFT (111 atoms): 16 s on one shared H100.", "rev-vdW-DF2 force constants of an adsorbate by finite differences in our DFT code (111 atoms): 299 s on 16 vCPUs (AMD EPYC)."]}